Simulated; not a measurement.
{"formula": "Li3PO4", "space_group": "Pmn2_1", "property": "point defect", "of": {"defect": "S on O's site", "site": ["O", "4b", 0.2082, 0.6865, 0.4026]}, "method": {"name": "r²SCAN supercell at one k-point, searched from several starting structures in PBEsol, corrected for its size, and set against HSE06's band edges", "program": "VASP 6.6.1, with our DFT code for the band edges and the permittivity, and pydefect 0.10.1 for the correction"}, "notes": ["The remaining notes are on the crystal's structure and ground state.", "The gap in r²SCAN is typically 20 to 30% too narrow, by our tests."], "caution": "Some of these results are doubtful; see the notes after them.", "values": {"host_band_gap_eV": 8.01, "stable_charges": [2, 1, 0, -2], "transition_levels": [{"charges": "+2/+1", "above_valence_band_eV": 0.02, "below_conduction_band_eV": 7.99}, {"charges": "+1/0", "above_valence_band_eV": 1.39, "below_conduction_band_eV": 6.62}, {"charges": "0/-2", "above_valence_band_eV": 7.68, "below_conduction_band_eV": 0.33}], "formation_energy_with_fermi_level_at_valence_band_top_eV": {"+2": -0.43, "+1": -0.4, "0": 0.99, "-1": 9.03, "-2": 16.34}, "formation_energy_with_fermi_level_in_mid_gap_eV": 0.99, "growth_for_these_energies": {"favours_the_defect": "most", "chemical_potentials_from_elements_at_0_K_eV": {"S": 0.0, "O": -3.02}, "in_equilibrium_with": ["solid Li₃PS₄ from OQMD"]}, "unpaired_electrons": {"+2": 2, "+1": 1, "0": 0, "-2": 0}, "capture_of_a_carrier": {"charge_before": 1, "captures": "electron", "zero_phonon_line_eV": 6.62, "relaxation_energy_eV": 1.18, "mean_phonon_energy_meV": 81, "huang_rhys_factor": 14.5, "classical_barrier_to_nonradiative_capture_eV": 6.29, "emission_peak_if_radiative_eV": 5.44, "emission_width_at_300_K_eV": 0.76}}, "structure": {"cell": {"a": 6.086, "b": 5.213, "c": 4.83}, "sites": [["Li", "2a", 0, 0.1581, 0], ["Li", "4b", 0.2473, 0.3272, 0.5009], ["P", "2a", 0, 0.8254, 0.509], ["O", "2a", 0, 0.1065, 0.4072], ["O", "2a", 0, 0.8198, 0.8285], ["O", "4b", 0.2082, 0.6865, 0.4026]], "relaxed_in": "r²SCAN", "starting_structure": "a measured one from the Crystallography Open Database"}, "ground_state": {"method": "r²SCAN", "program": "our DFT code", "energy_above_hull_meV_per_atom": 0, "magnetic_order": "none"}, "notes_on_the_results": {"notes": ["Charges from +2 to −2 were calculated, in a supercell of 128 atoms whose images lie 11.4 Å apart. There, at one mean-value k-point, away from Γ, VASP relaxed 20 defect structures with PBEsol, and then, with r²SCAN, the best at each charge that the defect held. A relaxation stops, often at its first step in the second functional, once it is predicted to gain under 4 meV more in the first or 8 meV in the second, and that gain is counted. One that runs out of steps may have up to 50 meV left. The size correction (after Kumagai and Oba) uses a static permittivity of 5.0 to 5.7 by axis. Of three sites it is on the one that is lowest at a charge of 0, by 0.10 and 0.40 eV in PBEsol. Its other charges were started only there, and on another site its levels may differ.", "Aligned by the mean electrostatic potential, HSE06's valence-band top lies 0.87 eV below r²SCAN's, and its conduction-band bottom 0.32 eV above r²SCAN's, whose gap is 6.82 eV with the supercell's settings. Unless it is said below, a deep level stays put while those edges move, so its depth changes by that edge's shift.", "The level (0/−2) takes more than one electron at once (negative U), and there the charge −1 lies 0.36 eV higher.", "At a charge of 0, it has 1 P at 2.01 Å and 3 Li at 2.22 to 2.29 Å, where O had 1 P at 1.55 Å and 3 Li at 1.95 to 2.01 Å, and lies 0.3 Å off the site. At a charge of +1, with one unpaired electron and 63% of the atoms' spin on one S, it has 1 P at 2.08 Å and 3 Li at 2.28 to 2.54 Å, where O had 1 P at 1.55 Å and 3 Li at 1.95 to 2.01 Å, and lies 0.3 Å off the site. At a charge of +2, with two unpaired electrons and 44% of the atoms' spin on one S, it has 1 P at 2.12 Å and 3 Li at 2.40 to 2.48 Å, where O had 1 P at 1.55 Å and 3 Li at 1.95 to 2.01 Å, and lies 0.4 Å off the site, and 2 Li atoms have moved 0.6 to 0.7 Å away from the defect's site. At a charge of −2, it has 5 Li at 2.07 to 2.32 Å, where O had 1 P at 1.55 Å and 3 Li at 1.95 to 2.01 Å (of which 1 P is now 2.86 Å away), and lies 1.3 Å off the site, and 2 Li atoms have moved 0.7 Å off their sites.", "At a charge of +1 the defect can capture an electron from the conduction-band bottom, which frees 6.62 eV. The atoms then move, by 1.5 amu^½ Å in mass-weighted distance, and give 1.18 eV to phonons, so the emission peaks at 5.44 eV. Of that relaxation, 0.41 eV is the correction for the cell's size, mostly for the ions' polarisation beyond it. The motion and its forces are only those within the cell. By the forces that set off that motion, the phonons' mean energy is 81 meV, and so the Huang–Rhys factor is 15. That makes the band 0.73 eV wide at half its height in the cold, and 0.76 eV at 300 K. The two states' parabolas cross 6.3 eV up, which is the classical barrier to capture without light. Any error in HSE06's gap passes into these energies. Stiff modes rule the phonons' mean energy, so the Huang–Rhys factor is a lower bound. In our tests in GaN, this method's emission peaks were 0.15 to 0.9 eV too low.", "That near the valence-band top, and at so high a charge, (+2/+1) may not lie in the gap at all, given the error of the correction for the cell's size.", "O₂ is taken as no richer than at 1000 K and 1 bar, and all else is at 0 K. With the Fermi level less than 0.40 eV above the valence-band top its energy is below zero, so it would form until it had pushed the Fermi level back.", "The level (+2/+1) lies inside r²SCAN's own valence band, and would leave the gap if it moved with that edge to HSE06's. By this method, the last hole at a charge of +2 is bound hardly more deeply, if at all, than one that traps itself in the perfect crystal, which gains 0.95 eV with its self-interaction avoided. So it may belong or pass to the host, and that charge may not be stable. Each charge's spin was chosen at a k-point that splits degenerate levels, and in PBEsol unless another came close there, so a higher one may be the true one. An electron that might trap itself beside it wasn't sought. Only the nearest neighbours are listed, so longer bonds may be left out. HSE06 often makes so wide a gap too narrow, by a few tenths of an eV or, in the widest, by over 2 eV, so levels may lie further from one edge or both than is given, and one just inside the true gap may be missed. The edges' error also passes into the formation energies of charged states, and of those with a shallow or localised carrier."], "on_the_method": {"known_error": "This sort of defect wasn't checked systematically, but donors' levels deeper than 0.1 eV were 0.4 eV from measured ones on average, and anion vacancies' 0.6 eV; formation energies were 0.5 eV off for Schottky and Frenkel pairs, nearly all in halides, and a like calculation of neutral oxygen vacancies was 0.8 eV off."}}, "run_times": {"this_property": ["Our DFT code, r²SCAN single point (16 atoms, 72 k-points): 5 s on 4 vCPUs (AMD EPYC 9R45).", "Our DFT code, HSE06 single point with band energies (16 atoms, 36 k-points, bands at 4 k-points): 35 s on 16 vCPUs (AMD EPYC).", "Our DFT code, r²SCAN single point with band energies (16 atoms, 108 k-points, bands at 4 k-points): 9 s on 4 vCPUs (AMD EPYC).", "Our DFT code, r²SCAN DFPT Γ-point phonons, permittivity and Born charges with their ground state (16 atoms, 72 k-points, further k-points of its own for the field's response): 23 s on 16 vCPUs (AMD EPYC).", "pydefect, finite-size charge corrections, 19 runs: 2 to 3 s each on 4 vCPUs, summing to 43 s.", "Its runs, timed or not, include those on the perfect crystal, and any on an element, but not those behind its hull of competing phases."]}}